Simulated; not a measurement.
{"formula": "ZrTaCo2Ir2Zn2", "space_group": "P-4m2", "property": "Mössbauer parameters", "of": {"nucleus": "193Ir"}, "method": {"name": "r²SCAN", "program": "dft", "known_error": "These runs use the DFT code's usual PAW data, as the ground state did."}, "notes": ["The hyperfine field rests on the calculated magnetic order, leaves out its orbital and dipolar parts, which can be as large, and isn't given as a value. It has hardly been tested at this nucleus, and may be several times off.", "Spin–orbit coupling is left out, which can move the gradients at and beside Ta and Ir. In our tests it moved some heavy elements' by next to nothing, and Bi's in Bi₂Se₃ by over half.", "The gradients are those of the magnetic state, whose order, uneven filling of the orbitals or slight distortion can give a site a gradient or an asymmetry that the structure's symmetry forbids.", "The remaining notes are on the crystal's structure and ground state.", "r²SCAN puts the magnetic metals Cr, Fe and Co too low in energy beside many of their compounds, so one that has been made can seem unstable, most of all where that element is among its competing phases.", "r²SCAN can give a metal moments that are too large, or that the real one lacks, and can choose the wrong order."], "structure": {"cell": {"a": 4.346, "c": 6.149}, "sites": [["Zr", "1a", 0, 0, 0], ["Ta", "1c", 0.5, 0.5, 0.5], ["Co", "2g", 0, 0.5, 0.2597], ["Ir", "2g", 0, 0.5, 0.7391], ["Zn", "1b", 0.5, 0.5, 0], ["Zn", "1d", 0, 0, 0.5]], "relaxed_in": "r²SCAN", "starting_structure": "a calculated one from the Open Quantum Materials Database"}, "values": {"sites": {"Ir": {"isomer_shift_mm_per_s": 1.09, "quadrupole_splitting_mm_per_s": 0.38, "Vzz_1e21_V_per_m2": 2.33, "asymmetry": 0.64, "Vzz_axis": "at right angles to c", "contact_hyperfine_field_T": null}}}, "ground_state": {"method": "r²SCAN", "program": "dft", "energy_above_hull_meV_per_atom": 38, "magnetic_order": "antiferromagnetic"}, "notes_on_the_results": {"notes": ["The parameters are for atoms at rest. Velocities are for the γ ray of 73 keV. The splitting has the sign of eQVzz, for the ground level's tabulated quadrupole moment Q of +751 mb (Stone, IAEA, INDC(NDS)-0833, 2021).", "At Ir, a coarser mesh of k-points changes the quadrupole splitting by 0.04 mm/s.", "At Ir the calculation gives a contact hyperfine field of size 16.9 T.", "By Löwdin's projections in the DFT code, Ir's d orbitals hold 8.15 electrons, and dxy + dx²−y² − (dxz + dyz)/2 − dz² is −0.05, with z along the axis of Vzz. These counts move charge from anions to cations, so they compare only between sites with like neighbours, and to about 0.03 electron. A positive imbalance makes Vzz more positive, but uneven p orbitals, which aren't counted, often outweigh it.", "The isomer shift is against Ir metal, from the density at the nucleus by a straight line that is fitted to the measured shifts of 7 sites. So few sites make the known error itself unsure, and five of them are complex ions, which we calculated in salts of our own choice."]}, "run_times": {"this_property": ["r²SCAN single point with electric field gradients (8 atoms, 3,388 k-points, spin-polarised): 67 s on 16 vCPUs (AMD EPYC).", "r²SCAN single point with electric field gradients on a coarser k-mesh as a check (8 atoms, 1,694 k-points, spin-polarised): 6.5 min on 4 vCPUs (Intel Xeon).", "r²SCAN single point (8 atoms, 720 k-points, spin-polarised): 67 s on 16 vCPUs (AMD EPYC).", "Together these used 62 vCPU-minutes."]}}